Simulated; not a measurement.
{"formula": "Cs2Sc2Sb2O7", "space_group": "P-3m1", "property": "Bader charges", "method": {"name": "r²SCAN, with Bader's analysis of the density", "program": "our DFT code", "known_error": "In our tests on over 100 crystals, our DFT code's and VASP's mean charges of an element differed by 0.01 e in the median, and by about 0.3 e at most, in perchlorates, where our DFT code's match a calculation with all the electrons."}, "notes": ["A Bader charge is not an oxidation state: in a salt it's usually smaller, and in an alloy it also counts how the atoms share the space.", "Our own script averages the atoms' charges, and gives any maximum of the density on a bond between two like atoms of a non-metal or metalloid to those atoms.", "The values leave out spin–orbit coupling.", "The remaining notes are on the crystal's structure and ground state.", "The gap in r²SCAN is typically 20 to 30% too narrow, by our tests."], "structure": {"cell": {"a": 6.16, "c": 8.994}, "sites": [["Cs", "2d", "1/3", "2/3", 0.4033], ["Sc", "2c", 0, 0, 0.211], ["Sb", "2d", "1/3", "2/3", 0.831], ["O", "1a", 0, 0, 0], ["O", "6i", 0.1775, 0.8225, 0.7169]], "relaxed_in": "r²SCAN", "starting_structure": "a calculated one from the Open Quantum Materials Database"}, "values": {"mean_charges_e": {"Cs": 0.86, "Sc": 2.04, "Sb": 1.81, "O": -1.35}, "mean_basin_volumes_Å3": {"Cs": 35.7, "Sc": 10.5, "Sb": 30.9, "O": 19.7}}, "ground_state": {"method": "r²SCAN", "program": "our DFT code", "energy_above_hull_meV_per_atom": 61, "magnetic_order": "none"}, "run_times": {"this_property": ["Our DFT code, r²SCAN single point with Bader charges (13 atoms, 144 k-points): 39 s on 4 vCPUs (Intel Xeon)."]}}